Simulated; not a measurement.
{"film": "amorphous In–Ga–Zn oxide (In:Ga:Zn = 3:2:1)", "defect": "an oxygen vacancy", "method": "Plane-wave PAW DFT in VASP 6.6.1, with the potentials In_d, Ga_d_GW, Zn, O and H, at 450 eV, in a periodic amorphous cell of about 72 metal atoms, made self-consistent at the one k-point (¼, ¼, ¼). Each run begins with a rough one in PBEsol, which in a charged cell gives a BRMIX warning, as it starts from neutral atoms. Every run is a single point at a structure that r²SCAN relaxed in our DFT code, in a cell that a learned potential had quenched. A defect's structure is a minimum from a search about one site. It needn't be the lowest there, nor its charge the stable one. The cell has one defect for about 100 O, and a uniform background cancels any charge. Its O are matched to the perfect film's by the least movement, which also names any vacant site, and a distance from the defect is from the nearest of that site and its H. r²SCAN and LAK are meta-GGAs, and HSE06 is a screened hybrid. A shift is a core electron's binding energy, as XPS sees it, less its element's mean in the perfect cell. An initial-state shift has no hole, and is that of the depth of r²SCAN's 1s level, for the metals too. A shift with the hole comes from the cost in total energy of taking an electron from one atom's O 1s, In 3d, Ga 2p or Zn 2p shell and out of the cell, while the valence electrons relax, without spin, and the atoms and the other core electrons are held. That cost less the 1s level's depth is set against its mean over eight O, or two atoms of that metal, drawn at random from the perfect cell, and the difference is added to the initial-state shift. A defect's cell is aligned with the perfect one on the levels of the half of the atoms that lie furthest from the defect. The atoms described are any hydroxyl's O, the nearest metal to any H on metal and, where electrons are trapped, the nearby metal or pair of metals whose spheres gain most s electrons in r²SCAN. Beside an H, those must also match the metals that hold the electrons in our DFT code. If that leaves no O or no metal, the most changed one is added, which is that within 4 Å whose 1s level the defect moves most, up or down. In, Ga and Zn count as bonded to O within 2.65, 2.35 and 2.5 Å, and to H within 2.45, 2.2 and 2.25, and H to O within 1.3.", "film's_making": "The film is modelled by 8 cubic, periodic and stoichiometric cells of 174 atoms, with no surface and no hydrogen of their own. A learned potential cooled each from a melt, at 10 K/ps from 1,900 to 700 K, at no pressure. r²SCAN relaxed the cells to zero pressure, though a cube keeps a shear stress of about 1 GPa, and aged them: it put a vacancy (neutral, and +2) or a proton at each O, or a hydride beside each metal atom, relaxed, undid that and relaxed again, and kept any form that was over 0.04 eV lower with no O–O or metal–metal bond. A wider search can still find lower ones. A sputtered or ALD film isn't made so, and its structure may differ.", "known_errors": "An initial-state shift can have the wrong sign beside a defect: in our first 450 or so defects, r²SCAN's hole added 0.4 to 1.0 eV at a hydroxyl, and took 0.3 to 1.0 eV from a metal with trapped electrons, 0.2 ± 0.1 from a hydride's metal and 0.1 ± 0.2 from an O beside a vacancy. Beside a charged defect that was alone, with no free carriers, the shifts would be roughly 0.2 eV higher for each positive charge and lower for each negative one, which can be 100% of them, and that isn't added. The few drawn atoms leave the zero of the shifts with a hole unsure by about 0.04 eV, or 8% of a shift of 0.5 eV. In five defects' cells, a cutoff of 600 eV or four k-points moved r²SCAN's shifts by at most 0.01 eV, or 2% of their mean size. Between gases, such shifts were within about 5% of those of PySCF with all electrons, though each metal had only two or three gases. No larger cell was tried, and no second code has repeated a film.", "lab_check": "Against hydroxyls' measured O 1s shifts in eight crystalline hydroxides and oxyhydroxides, r²SCAN's were 14% (0.16 eV) off on average, mostly too small, which passes our bar of 25%. LAK's and HSE06's were 12% off. In amorphous InGaZnO₄, ZnGa₂O₄ and ZnAl₂O₄, seven separations of O 1s from a metal's line, less the same in that metal's own oxide, were 92% (0.23 eV) off in r²SCAN, which misses that bar, though the sources themselves scatter by 0.1 to 0.3 eV. The shifts of metal–metal bonds in GaSe and InSe had the right sign and were 33% too small, but are too few for a test. No shift at a vacancy or a hydride was checked.", "series": "XPS shifts: oxygen vacancies in amorphous In–Ga–Zn oxide (In:Ga:Zn = 3:2:1)", "cell": {"name": "cell 2, site 82", "atoms_with_no_defect": "In36 Ga24 Zn12 O102", "side_Å": 13.08, "film's_density_g/cm³": 6.15}, "charge": "0", "metals_about_the_vacant_site_in_the_perfect_film": "In2Zn", "atoms_within_4_Å_of_the_defect_or_described_below,_by_their_numbers_in_this_cell,_xyz_in_Å": "the vacant site: 0.00 0.00 0.00; In 3: -0.75 -0.57 -1.31; In 1: -0.91 -1.55 1.48; O 107: 2.30 1.28 -0.42; O 142: -0.95 0.21 2.56; O 162: 1.18 -0.37 -2.49; Ga 57: 2.55 -0.32 -1.19; Zn 67: -0.07 2.87 0.31; O 139: -1.82 2.26 0.51; O 172: -0.70 -2.93 -0.12; O 166: 2.72 -1.91 -0.29; Ga 38: -2.19 1.48 2.13; O 87: -2.77 0.02 -2.19; O 72: 1.58 3.10 1.29; O 102: 3.11 -0.29 2.13; In 10: 1.28 -3.56 -0.18; O 93: 0.40 3.52 -1.46", "about_this_form": ["In r²SCAN this form's highest filled level lies 0.3 to 0.7 eV under the conduction edge. "], "atoms": [{"line": "O 1s of atom 139", "is": "the most changed O within 4 Å", "neighbours_(and_how_many_O_each_metal_has)": "Ga at 1.83 Å (4 O), Zn at 1.86 Å (4 O), In at 2.17 Å (6 O)", "from_the_defect_Å": 2.95, "in_the_perfect_film": "Ga at 1.82 Å (4 O), Zn at 1.97 Å (5 O), In at 2.13 Å (6 O)", "moved_from_there_Å": 0.2, "initial-state_shift_in_r²SCAN_eV": -0.14, "of_which_the_change_from_the_perfect_film_eV": 0.59, "shift_with_the_hole_eV": {"r²SCAN": 0.02, "LAK": 0.0, "HSE06": 0.02}}, {"line": "In 3d of atom 3", "is": "a metal with a share of the trapped electrons", "neighbours": "O at 2.27, 2.28, 2.51 and 2.64 Å; nearest metal In at 2.96 Å", "from_the_defect_Å": 1.62, "in_the_perfect_film": "O at 2.04, 2.13, 2.13, 2.22 and 2.24 Å; nearest metal Ga at 2.92 Å", "moved_from_there_Å": 0.52, "s_electrons_gained_in_r²SCAN": 0.29, "initial-state_shift_in_r²SCAN_eV": 0.83, "of_which_the_change_from_the_perfect_film_eV": 0.33, "shift_with_the_hole_eV": {"r²SCAN": 0.22, "LAK": 0.28, "HSE06": 0.2}}], "other_atoms_within_4_Å": {"columns": "the atom (and its neighbours), its distance from the defect in Å, its initial-state shift in r²SCAN, and the change in that from the perfect film, in eV", "rows": ["In 1 (4 O, was 5 O) 2.33 0.05 0.45", "O 107 (In2Ga, was In2GaZn) 2.67 -0.28 0.10", "O 142 (InGaZn) 2.74 -0.17 0.48", "O 162 (In2GaZn) 2.77 0.82 -0.15", "Ga 57 (4 O) 2.83 0.11 -0.05", "Zn 67 (4 O, was 5 O) 2.89 0.24 0.87", "O 172 (In4) 3.01 0.19 -0.34", "O 166 (In2Ga2) 3.33 0.29 -0.06", "Ga 38 (4 O) 3.39 -0.32 0.34", "O 87 (InGa2Zn, was InGa2) 3.53 0.47 0.01", "O 72 (In2GaZn, was InGaZn) 3.71 -0.15 0.25", "O 102 (InGaZn) 3.78 -0.87 0.01", "In 10 (6 O) 3.79 0.15 -0.10", "O 93 (InGaZn) 3.83 -0.06 0.34"]}, "initial-state_shifts_in_r²SCAN_of_the_cell's_101_O": {"mean_change_from_the_perfect_film_of_the_10_within_4_Å_eV": 0.12, "greatest_eV": {"here": 0.99, "at_the_same_sites_in_the_perfect_film": 0.97}, "number_over_+0.8_eV": {"here": 4, "at_the_same_sites_in_the_perfect_film": 3}}, "mean_seconds_for_one_hole_on_16_vCPUs,_with_the_last_two_starting_from_r²SCAN's_orbitals": {"the start in PBEsol": 266, "r²SCAN": 424, "LAK": 556, "HSE06": 2758}, "run_times": ["r²SCAN ground state, with core levels and field gradients, in VASP, 2 runs (173 to 174 atoms): 671 to 840 s each on 16 vCPUs (AMD EPYC, Intel Xeon).", "single points with a core hole in r²SCAN, then LAK, then HSE06, in VASP, 2 runs (173 atoms): 3,962 to 4,047 s each on 16 vCPUs (AMD EPYC, Intel Xeon).", "LAK ground state, with core levels and field gradients, in VASP (173 atoms): 992 s on 16 vCPUs (AMD EPYC).", "HSE06 ground state, with core levels and field gradients, in VASP (173 atoms): 2,965 s on 16 vCPUs (Intel Xeon)."]}